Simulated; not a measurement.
{"formula": "C12H10Br3N2Sb", "space_group": "P-1", "property": "relaxed structure and formation energy", "method": {"name": "r²SCAN+rVV10", "program": "dft", "known_error": "On molecular and organic crystals with hydrogen in our tests, none with a Hubbard U, it put 14 formation energies 0.1 eV per atom below their measured enthalpies, and made volumes 5% too small, on average. Its competing phases and elements may have used any of our builds. Put on one zero, their energies agreed within 0.13 meV per atom in nine of ten, but about one magnetic run in fifty ended in another state."}, "notes": ["The values with spin–orbit coupling rest on a further run, with no atom moved. All the others leave it out.", "The hull is built from a list of measured and predicted phases of these elements, in the same method. Most of those were relaxed by a learned potential and then loosely by DFT, which in a few left the potential's cell as it was.", "The formation energy leaves out zero-point energy, which matters with so much hydrogen.", "An organic compound can lie far above the hull and still keep, since its bonds change only over high barriers.", "The groups are judged by their atoms' distances, and leave out bonds to metals.", "A label such as N1 counts that element's sites, in the structure's order.", "Our list of phases has no other structure of this formula, so none was compared.", "The gap in r²SCAN+rVV10 is typically 20 to 30% too narrow, by our tests."], "structure": {"cell": {"a": 9.009, "b": 9.096, "c": 9.814, "alpha": 67.01, "beta": 80.75, "gamma": 76.36}, "sites": [["N", "2i", 0.13, 0.0819, 0.2173], ["N", "2i", 0.2356, 0.2642, 0.735], ["H", "2i", 0.0357, 0.7435, 0.732], ["H", "2i", 0.091, 0.3612, 0.8775], ["H", "2i", 0.1455, 0.4262, 0.2586], ["H", "2i", 0.2675, 0.5275, 0.8865], ["H", "2i", 0.3095, 0.9191, 0.1651], ["H", "2i", 0.3295, 0.4975, 0.3166], ["H", "2i", 0.3941, 0.1797, 0.5927], ["H", "2i", 0.4122, 0.667, 0.4061], ["H", "2i", 0.4275, 0.6829, 0.8514], ["H", "2i", 0.5077, 0.0777, 0.1473], ["C", "2i", 0.0856, 0.2219, 0.2412], ["C", "2i", 0.1881, 0.3154, 0.2363], ["C", "2i", 0.202, 0.3605, 0.8147], ["C", "2i", 0.2792, 0.0324, 0.1844], ["C", "2i", 0.3015, 0.4526, 0.8195], ["C", "2i", 0.3446, 0.265, 0.2039], ["C", "2i", 0.3713, 0.2579, 0.6566], ["C", "2i", 0.3882, 0.1209, 0.1749], ["C", "2i", 0.4395, 0.4671, 0.2602], ["C", "2i", 0.4454, 0.4448, 0.7401], ["C", "2i", 0.4612, 0.3529, 0.2001], ["C", "2i", 0.4783, 0.3442, 0.6572], ["Sb", "2i", 0.0495, 0.0812, 0.7701], ["Br", "2i", 0.0943, 0.682, 0.4459], ["Br", "2i", 0.1817, 0.7729, 0.0213], ["Br", "2i", 0.2364, 0.9584, 0.5936]], "relaxed_in": "r²SCAN+rVV10", "before_relaxation": {"source": "a measured one from the Crystallography Open Database", "space_group": "P-1", "cell": {"a": 9.074, "b": 9.099, "c": 9.881, "alpha": 67.63, "beta": 80.45, "gamma": 76.87}, "sites": [["N", "2i", 0.1278, 0.0808, 0.2197], ["N", "2i", 0.2368, 0.2627, 0.7336], ["H", "2i", 0.0203, 0.7419, 0.7367], ["H", "2i", 0.1078, 0.3634, 0.8694], ["H", "2i", 0.154, 0.4145, 0.2527], ["H", "2i", 0.2746, 0.5197, 0.8745], ["H", "2i", 0.3065, 0.9323, 0.1699], ["H", "2i", 0.3402, 0.4918, 0.306], ["H", "2i", 0.3964, 0.1902, 0.5978], ["H", "2i", 0.425, 0.6646, 0.3991], ["H", "2i", 0.4425, 0.6713, 0.847], ["H", "2i", 0.4885, 0.0827, 0.1506], ["C", "2i", 0.0847, 0.2217, 0.2423], ["C", "2i", 0.1882, 0.3157, 0.2359], ["C", "2i", 0.2036, 0.3588, 0.8137], ["C", "2i", 0.2759, 0.0313, 0.1867], ["C", "2i", 0.3032, 0.4513, 0.8184], ["C", "2i", 0.3429, 0.2646, 0.2048], ["C", "2i", 0.3726, 0.2566, 0.6558], ["C", "2i", 0.385, 0.1197, 0.1766], ["C", "2i", 0.4384, 0.4671, 0.2601], ["C", "2i", 0.4464, 0.4432, 0.7399], ["C", "2i", 0.4602, 0.3533, 0.2006], ["C", "2i", 0.4796, 0.3436, 0.6567], ["Sb", "2i", 0.0496, 0.0801, 0.77], ["Br", "2i", 0.0903, 0.6872, 0.4391], ["Br", "2i", 0.1805, 0.7748, 0.0164], ["Br", "2i", 0.2314, 0.9612, 0.5934]]}}, "values": {"formation_energy_eV_per_atom": -0.09, "energy_above_hull_meV_per_atom": 221, "cohesive_energy_eV_per_atom": 4.83, "band_gap_eV": 1.81, "gap_is_direct": false, "least_direct_gap_eV": 1.9, "density_g_per_cm3": 2.52, "volume_Å3_per_atom": 12.81, "magnetic_order": "none", "formation_energy_with_spin_orbit_eV_per_atom": -0.089, "band_gap_with_spin_orbit_eV": 1.78, "least_direct_gap_with_spin_orbit_eV": 1.87, "covalent_groups_of_non_metals_per_formula_unit": {"C12H10N2": 1}, "dimensions_of_bonding": 1, "is_polar": false, "nearest_neighbours_Å": {"H–C": 1.08, "N–C": 1.34, "C–C": 1.35, "N–Sb": 2.4, "Sb–Br": 2.6, "H–Br": 2.72}, "neighbours": {"N1 and N2": "2 C at 1.34 Å (118 to 119° apart) and 1 Sb at 2.40 to 2.53 Å", "H1, H2, H3, H4, H5, H6, H7, H8, H9 and H10": "1 C at 1.08 to 1.09 Å", "C1, C3, C4 and C7": "1 H at 1.08 to 1.09 Å, 1 N at 1.34 Å and 1 C at 1.38 Å (N–C–C 122 to 123°)", "C2, C5, C8, C9, C11 and C12": "1 H at 1.08 to 1.09 Å and 2 C at 1.35 to 1.45 Å (C–C–C 119 to 125°)", "C6 and C10": "3 C at 1.40 to 1.45 Å", "Sb": "2 N at 2.40 and 2.53 Å and 4 Br (2 at 2.60 to 2.61 and 2 at 3.05 to 3.12 Å)", "Br1 and Br3": "1 Sb at 2.60 to 2.61 Å", "Br2": "3 H (1 at 2.72, 1 at 2.79 and 1 at 2.86 Å) (bonded to other atoms) and 2 Sb at 3.05 and 3.12 Å (Sb–Br–Sb 85°)"}, "shortest_distances_of_other_pairs_Å": {"C–Sb": 3.27}, "lowest_mixture_of_other_formulas": [{"formula": "NH4Br", "space_group": "P-43m", "share_of_atoms": 0.429, "formation_energy_eV_per_atom": -0.6, "structure_is_from": "the Materials Project"}, {"formula": "C", "share_of_atoms": 0.411}, {"formula": "CH4", "space_group": "I-43m", "share_of_atoms": 0.089, "formation_energy_eV_per_atom": -0.258, "structure_is_from": "the Materials Project"}, {"formula": "SbBr3", "space_group": "Pnma", "share_of_atoms": 0.048, "formation_energy_eV_per_atom": -0.663, "structure_is_from": "the Materials Project"}, {"formula": "Sb", "share_of_atoms": 0.024}], "energy_above_that_mixture_meV_per_atom": 221}, "measured": ["Measured at 100 K: a = 9.074 Å, b = 9.099 Å, c = 9.881 Å, α = 67.63°, β = 80.45° and γ = 76.87° (Sorg et al., Dalton transactions, 2020; COD 7703808). The relaxed volume is 2.0% smaller. In the measured cell, the relaxed fractional coordinates put every atom but H within 0.08 Å of its measured place, and every H within 0.18 Å. A measured place of H is often rough, above all where it was found with X-rays, which hardly see H and put it too near the atom that it is bonded to."], "notes_on_the_results": {"notes": ["DFT reaches this structure both by itself and after a learned potential has taken the relaxation's first steps. No distortion of lower symmetry was looked for, except any that an order of spins or orbitals brings, so the crystal may be unstable against one.", "Through its 2 N and 4 Br, Sb shares an edge with 1 Sb. That count leaves out C.", "The strongest bonds, judged by their lengths, form chains, and the shortest contact between those is H–H at 2.65 Å. Between atoms other than H it is C–C at 3.32 Å.", "The formation energy is relative to N₂ molecules, H₂ molecules, graphite, rhombohedral Sb and solid Br₂.", "No moments survive from a start with parallel spins.", "The band gap is indirect, from the zone-boundary point k = (0, 0.5, 0.5) to the zone-boundary point k = (0, 0, 0.5). The least direct gap lies at the zone-boundary point k = (0, 0, 0.5). Here k is in the reciprocal axes of the conventional cell."]}, "run_times": {"relaxation_and_ground_state": ["The learned potential PET-MAD, first guess at the structure, which DFT may not use (56 atoms): 55 s on 4 vCPUs (AMD EPYC).", "r²SCAN+rVV10 single point, 3 runs (56 atoms): from 8 s (12 k-points) to 18 s (18 k-points, spin-polarised) on 16 vCPUs (AMD EPYC), summing to 41 s.", "r²SCAN+rVV10 relaxation, 5 runs (56 atoms): from 10 s (18 k-points, 2 steps) to 43 s (12 k-points, 15 steps) on 16 vCPUs (AMD EPYC), summing to 2.3 min.", "r²SCAN+rVV10 single point with band energies, 2 runs (56 atoms, 18 k-points): 18 s (bands at 29 k-points) and 25 s (bands at 70 k-points) on 16 vCPUs (AMD EPYC).", "r²SCAN+rVV10+SOC single point with band energies (56 atoms, 12 k-points, bands at 13 k-points): 29 s on 16 vCPUs (AMD EPYC).", "Together these used 70 vCPU-minutes."]}}